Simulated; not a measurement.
{"formula": "P", "space_group": "P-1", "property": "surface energy and band edges", "of": {"face": "(0 0 1)", "termination": "P, with 3 P at 0.29 Å beneath it as cut"}, "method": {"name": "r²SCAN+rVV10 on a slab, with HSE06 for the band edges that are marked so", "program": "dft", "known_error": "In our tests on ten faces, ionisation energies were on average 0.4 eV off in HSE06 and 0.8 in r²SCAN, and up to 1.1 and 1.7 too low (MgO), and seven faces' affinities 0.3 and 0.4 eV off on average, and up to 0.9 and 1.2; the surface energy is untested."}, "notes": ["Layers, chains or molecules can stay where the learned potential left them, with forces under the limit, so the outer atoms' moves are unsure.", "The cut breaks no bond between nearest neighbours.", "The slab is bare and stoichiometric. A learned potential (PET-OMat) chose its cut and starting positions, from which r²SCAN+rVV10 relaxed it, with its middle held. A reconstruction may have been missed.", "The remaining notes are on the crystal's structure and ground state.", "The gap in r²SCAN+rVV10 is typically 20 to 30% too narrow, by our tests."], "structure": {"cell": {"a": 7.134, "b": 11.683, "c": 12.378, "alpha": 105.02, "beta": 107.14, "gamma": 96.34}, "sites": [["P", "2i", 0.0043, 0.4297, 0.3366], ["P", "2i", 0.0362, 0.9495, 0.4209], ["P", "2i", 0.0379, 0.1029, 0.3457], ["P", "2i", 0.0368, 0.4731, 0.7955], ["P", "2i", 0.0466, 0.9887, 0.8462], ["P", "2i", 0.0823, 0.4172, 0.0657], ["P", "2i", 0.1193, 0.8342, 0.9081], ["P", "2i", 0.1811, 0.27, 0.1345], ["P", "2i", 0.2306, 0.6586, 0.3328], ["P", "2i", 0.2343, 0.8273, 0.6478], ["P", "2i", 0.2421, 0.7242, 0.7733], ["P", "2i", 0.2506, 0.1858, 0.6565], ["P", "2i", 0.2574, 0.7756, 0.2233], ["P", "2i", 0.2899, 0.3689, 0.3291], ["P", "2i", 0.298, 0.2406, 0.848], ["P", "2i", 0.3635, 0.0808, 0.9055], ["P", "2i", 0.3842, 0.6705, 0.089], ["P", "2i", 0.4038, 0.4989, 0.1291], ["P", "2i", 0.4628, 0.5449, 0.3249], ["P", "2i", 0.4889, 0.9736, 0.7724], ["P", "2i", 0.4891, 0.0824, 0.65]], "relaxed_in": "r²SCAN+rVV10", "starting_structure": "a calculated one from the Materials Project", "slab": {"atoms": 84, "thickness_A": 22.5, "surface_cell": {"a": 7.13, "b": 11.68, "gamma": 96.3}}}, "values": {"surface_energy_J_per_m2": 0.18, "ionisation_energy_eV": 5.77, "electron_affinity_eV": 3.95, "ionisation_energy_hse06_eV": 6.03, "electron_affinity_hse06_eV": 3.69, "gap_at_face_eV": 1.82, "tensile_surface_stress_averaged_over_directions_N_per_m": 0.2, "outer_atoms_move_out_from_slab_middle_A": {"P": 0.04}}, "ground_state": {"method": "r²SCAN+rVV10", "program": "dft", "energy_above_hull_meV_per_atom": 0, "magnetic_order": "none"}, "run_times": {"this_property": ["The learned potential PET-OMat, first guess at the structure, which DFT may not use (42 atoms): 12 s on 4 vCPUs (Intel Xeon).", "The learned potential PET-OMat, screening and relaxations of candidate slabs, 5 runs: from 12 s (at most 128 atoms) to 13 min (at most 128 atoms, 13 faces) on 16 vCPUs, summing to 25 min.", "r²SCAN+rVV10 relaxation in a fixed cell, 4 runs (cell with vacuum): from 4.4 min (126 atoms, 4 k-points, 2 steps) to 12 min (84 atoms, 4 k-points, 11 steps) on 16 vCPUs (AMD EPYC), summing to 26 min.", "r²SCAN+rVV10 relaxation in a fixed cell, 2 runs (2 k-points, cell with vacuum): 41 min (252 atoms, 7 steps) and 76 min (168 atoms, 12 steps) on 32 vCPUs.", "r²SCAN+rVV10 single point, 10 runs: from 14 s (42 atoms, 20 k-points) to 7.7 min (168 atoms, 1 k-point, cell with vacuum) on 16 vCPUs, summing to 18 min.", "r²SCAN+rVV10 single point, 2 runs (2 k-points, cell with vacuum): 3.0 min (168 atoms) and 7.3 min (252 atoms) on 32 vCPUs (AMD EPYC).", "r²SCAN+rVV10 single point with band energies, 4 runs: from 21 s (42 atoms, 12 k-points, bands at 1 k-point) to 7.3 min (126 atoms, 4 k-points, bands at 14 k-points, cell with vacuum) on 16 vCPUs, summing to 12 min.", "r²SCAN+rVV10 single point with band energies (252 atoms, 2 k-points, bands at 10 k-points, cell with vacuum): 25 min on 32 vCPUs (AMD EPYC).", "HSE06 single point with band energies (42 atoms, 6 k-points, bands at 8 k-points): 5.9 min on 32 vCPUs (AMD EPYC).", "HSE06 single point, 2 runs (cell with vacuum): 75 s (84 atoms, 1 k-point) and 13 min (42 atoms, 4 k-points) on 16 vCPUs.", "HSE06 single point (168 atoms, 1 k-point, cell with vacuum): 15 min on 32 vCPUs (AMD EPYC).", "Together these used 118 vCPU-hours.", "These runs were for 3 cuts of its faces together."]}}